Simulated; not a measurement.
{"formula": "Zr2PdCu2", "space_group": "P4/mbm", "property": "orbital make-up of the electronic states", "method": {"name": "r²SCAN, with Löwdin's projections of the states", "program": "our DFT code", "known_error": "In our tests on 61 crystals, our DFT code and VASP agreed within 0.05 eV on a centre and 1 point on a share nine times in ten, but another choice of orbitals often changes a share by 10 to 60% of itself, and typically moves a centre by 0.1 eV, or by 0.3 for an early metal's d and 0.7 for a metal's p."}, "notes": ["Our DFT code projects the states on free atoms' orbitals, made orthogonal by Löwdin's method, and our own script averages over energy, so counts and shares are approximate.", "A shell's centre is the mean energy of the middle 80% of its filled states, over all its element's atoms, and its marks are the means around their 10% and 90% points. Its count includes its share of the bonds, so a formally empty shell has one too.", "Energies are from the Fermi level, and states are counted down to −12 eV, or −17 for Zr 4d. A shell may have gaps between its marks, so its centre is a mean and needn't be a level. Weight in a distant band can pull a mark far out, and the centre too.", "Densities of states are of both spins, and are converged to about 5%, except beside narrow peaks and in dips. Those at the Fermi level are averaged over about 0.1 eV, so beside a steep edge they take in its tail.", "The rest of the states lies in shells that aren't named, such as most elements' outer s, or in no orbital, as between the atoms. Most metals' empty p shells aren't projected on, so their neighbours' counts and shares take in part of that weight."], "structure": {"cell": {"a": 6.912, "c": 3.497}, "sites": [["Zr", "4g", 0.1749, 0.6749, 0], ["Pd", "2b", 0, 0, 0.5], ["Cu", "4h", 0.3756, 0.8756, 0.5]], "relaxed_in": "r²SCAN", "starting_structure": "a calculated one from the Alexandria database"}, "values": {"filled_shells": {"Zr 4d": {"electrons_per_atom": 3.1, "centre_eV": -2.22, "lower_mark_eV": -4.8, "upper_mark_eV": -0.3}, "Pd 4d": {"electrons_per_atom": 9.3, "centre_eV": -3.19, "lower_mark_eV": -4.5, "upper_mark_eV": -2.0}, "Cu 3d": {"electrons_per_atom": 9.6, "centre_eV": -3.83, "lower_mark_eV": -4.6, "upper_mark_eV": -2.8}}, "states_at_the_fermi_level_per_eV_per_atom": 0.83, "mean_states_per_eV_per_atom_in_ranges_from_the_fermi_level": {"−1.5 to 0 eV": 0.67, "−0.3 to 0 eV": 0.81, "0 to 0.3 eV": 0.95, "0 to 1.5 eV": 0.71}, "shares_at_the_fermi_level_percent": {"Zr 4d": 63, "Cu 3d": 7, "Pd 4d": 5, "the rest": 25}, "states_at_the_fermi_level_per_eV_per_atom_of_its_element": {"Zr 4d": 1.3, "Pd 4d": 0.2, "Cu 3d": 0.15}}, "ground_state": {"method": "r²SCAN", "program": "our DFT code", "energy_above_hull_meV_per_atom": 64, "magnetic_order": "none"}, "notes_on_the_results": {"notes": ["Within 1.5 eV of the Fermi level the density of states, per eV and atom and averaged over about 0.1 eV, is highest (0.99) at +0.20 eV. It stays above half of that from −1.08 to +0.97 eV. Within 1.5 eV of the Fermi level it is lowest (0.38) at +1.10 eV."]}, "run_times": {"this_property": ["Our DFT code, r²SCAN single point with density of states (10 atoms, 250 k-points, 1,900-point k-mesh for the density of states): 31 s on 16 vCPUs (Intel Xeon)."]}}